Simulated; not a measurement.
{"formula": "Bi3InSe6", "space_group": "R3m", "property": "spin–orbit splittings at the band edges", "method": {"name": "r²SCAN with spin–orbit coupling", "program": "dft", "known_error": "In our tests on 11 semiconductors with no atom heavier than tellurium, r²SCAN's split-off energies were typically 5% under the measured ones (in Carrier and Wei, arXiv:cond-mat/0403409), while its gaps are usually too narrow, and its spin splittings have had only one test against measurement (Sakano et al., arXiv:1205.3005)."}, "notes": ["The bands, and so the gap, were made self-consistent with spin–orbit coupling, with no atom moved.", "Coordinates of k are in the reciprocal axes of the conventional cell.", "The remaining notes are on the crystal's structure and ground state.", "The ground state's two gaps alone don't show whether spin–orbit coupling has inverted the bands.", "Without spin–orbit coupling, the gap in r²SCAN+rVV10 of a compound of Pb, Bi or Po can be far wider than the real one, as it is in PbTe and Bi₂Te₃.", "With spin–orbit coupling a gap in r²SCAN+rVV10 is usually too narrow, unless the bands are inverted, so it needn't be nearer the real one than the gap without."], "caution": "Some of these results are doubtful; see the notes after them.", "structure": {"cell": {"a": 4.095, "c": 58.088}, "sites": [["Bi", "3a", 0, 0, 0], ["Bi", "3a", 0, 0, 0.1029], ["Bi", "3a", 0, 0, 0.5035], ["In", "3a", 0, 0, 0.6023], ["Se", "3a", 0, 0, 0.1973], ["Se", "3a", 0, 0, 0.2994], ["Se", "3a", 0, 0, 0.409], ["Se", "3a", 0, 0, 0.6937], ["Se", "3a", 0, 0, 0.803], ["Se", "3a", 0, 0, 0.9137]], "relaxed_in": "r²SCAN+rVV10", "starting_structure": "a calculated one from the Materials Project"}, "values": {"r²SCAN_gap_without_the_coupling_eV": 0.81, "r²SCAN_gap_with_the_coupling_eV": 0.2, "valence_top_at": "near k = (0, 0.02, 1.49)", "conduction_bottom_at": "near k = (0.01, 0.01, 1.5)", "valence_spin_splitting_meV": 72, "valence_spin_splitting_coefficient_α_eV_Å": 1.2, "conduction_spin_splitting_meV": 69, "conduction_spin_splitting_coefficient_α_eV_Å": 1.5}, "measured": ["Measured on Bi1.5In0.5Se3 (alloy, R-3m): band gap 0.6 eV (film, optical)."], "ground_state": {"method": "r²SCAN+rVV10", "program": "dft", "energy_above_hull_meV_per_atom": 4, "magnetic_order": "none"}, "notes_on_the_results": {"notes": ["In so narrow a gap the coupling may have inverted the bands, which this calculation doesn't check.", "Without the coupling, neither edge is a threefold level that lies clear of the other bands, so no split-off energy is given.", "Spins at the valence edge: the band's two branches lie 72 meV apart. The edge lies 0.037 Å⁻¹ from the zone-boundary point k = (0, 0, 1.5), where time reversal makes them meet, and 30 meV higher than the band there. Near that point they part by 2αk, with a linear coefficient α of 1.21 eV Å across [0 0 1] and next to nothing along it. The spins circle round the point at right angles to k, in Rashba's pattern. Their component along any one axis makes up at most 50% of their squared length, with each direction of k weighted by its splitting squared.", "Spins at the conduction edge: the band's two branches lie 69 meV apart. The edge lies 0.024 Å⁻¹ from the zone-boundary point k = (0, 0, 1.5), where time reversal makes them meet, and 20 meV lower than the band there. Near that point they part by 2αk, with a linear coefficient α of 1.54 eV Å across [0 0 1] and next to nothing along it. The spins circle round the point at right angles to k, in Rashba's pattern. Their component along any one axis makes up at most 50% of their squared length, with each direction of k weighted by its splitting squared."]}, "run_times": {"this_property": ["r²SCAN single point, 2 runs (10 atoms): 6 s (49 k-points) and 12 s (169 k-points) on 4 vCPUs (AMD EPYC).", "r²SCAN single point with band energies, 2 runs (10 atoms, 49 k-points): 7 s (bands at 3 k-points) and 15 s (bands at 28 k-points) on 4 vCPUs (AMD EPYC).", "r²SCAN+SOC single point with band energies (10 atoms, 49 k-points, with a search for the band edges): 1.9 min on 16 vCPUs (AMD EPYC).", "Together these used 33 vCPU-minutes."]}}